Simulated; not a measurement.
{"film": "amorphous In–Ga–Zn oxide (In:Ga:Zn = 1:2:1)", "defect": "none", "method": "Plane-wave PAW DFT in VASP 6.6.1, with the potentials In_d, Ga_d_GW, Zn, O and H, at 450 eV, in a periodic amorphous cell of about 72 metal atoms, made self-consistent at the one k-point (¼, ¼, ¼). Each run begins with a rough one in PBEsol, which in a charged cell gives a BRMIX warning, as it starts from neutral atoms. Every run is a single point at a structure that r²SCAN relaxed in our DFT code, in a cell that a learned potential had quenched. The O K edge is the absorption of X-rays by one O's 1s electron, in the dipole approximation, as the mean of three polarisations. The cell is made self-consistent, without spin, with a whole 1s electron or half of one taken from that O and from the cell, in the meta-GGA r²SCAN or LAK. With that density held, the empty levels are found at four special k-points. A line's energy is its level, plus the cost in total energy of the whole hole in the same functional, plus one constant for each method, which puts crystalline ZnO's highest peak at 537.6 eV, the median of seven published spectra, which span 1.1 eV. Lines are Gaussians, 1 eV wide at half height, and there are no vibrations or excitations of a second electron. Everything is for 528 to 548 eV. The edge is where the cross-section first reaches 0.25 Mb, the mean energy is weighted by it, and a peak is a maximum that stands out by 3% of the highest. An initial-state shift is the depth of r²SCAN's 1s level with no hole, less the mean in the perfect cell. The O were drawn at random. In, Ga and Zn count as bonded to O within 2.65, 2.35 and 2.5 Å, and to H within 2.45, 2.2 and 2.25, and H to O within 1.3.", "film's_making": "The film is modelled by 8 cubic, periodic and stoichiometric cells of 171 atoms, with no surface and no hydrogen of their own. A learned potential cooled each from a melt, at 10 K/ps from 1,900 to 700 K, at no pressure. r²SCAN relaxed the cells to zero pressure, though a cube keeps a shear stress of about 1 GPa, and aged them: it put a vacancy (neutral, and +2) or a proton at each O, or a hydride beside each metal atom, relaxed, undid that and relaxed again, and kept any form that was over 0.04 eV lower with no O–O or metal–metal bond. A wider search can still find lower ones. A sputtered or ALD film isn't made so, and its structure may differ.", "known_errors": "At three sites in r²SCAN with a whole hole, a 3×3×3 mesh in place of the four k-points changed the cross-section by 1% on average, and moved the edge and peaks by at most 0.1 eV, though a faint peak can come or go. No larger cell was tried, and no second code has repeated a spectrum.", "lab_check": "Six measured peaks of crystalline β-Ga₂O₃, In₂O₃ and Mg(OH)₂ were compared with our nearest ones. On the scale that we had fixed beforehand, from the highest peaks of ZnO and MgO, r²SCAN's with a whole hole were 1.0 eV off on average, or 30% of the peaks' spacing, which misses our bar of 15%. That matched different peaks of MgO, so after seeing the spectra we set the scale here on ZnO alone. On it the miss is 0.5 eV (15%) with a whole hole in either functional, which is no fresh test. Half a hole does as well on the oxides, but gives no separate first peak in the hydroxide. The heights weren't checked, and we found no measured spectrum of a film like these or of a defect.", "series": "O K edges: perfect cells of amorphous In–Ga–Zn oxide (In:Ga:Zn = 1:2:1)", "cell": {"name": "cell 6", "atoms": "In18 Ga36 Zn18 O99", "side_Å": 13.02, "film's_density_g/cm³": 5.66}, "atoms": [{"O": "atom 121", "neighbours_(and_how_many_O_each_metal_has)": "Ga at 1.84 Å (4 O), Ga at 1.90 Å (5 O), In at 2.39 Å (5 O)", "initial-state_shift_in_r²SCAN_eV": -0.12, "cross-section_in_Mb_at_every_0.5_eV_from_528_eV": {"r²SCAN, whole hole": "0.00 0.00 0.00 0.00 0.00 0.01 0.04 0.14 0.36 0.60 0.68 0.68 0.84 1.01 1.07 1.01 0.93 0.82 0.73 0.72 0.70 0.63 0.60 0.59 0.53 0.48 0.41 0.33 0.28 0.29 0.33 0.40 0.39 0.32 0.29 0.29 0.29 0.31 0.36 0.43 0.45"}, "peaks_in_eV_(and_Mb)": {"r²SCAN, whole hole": "534.9 (1.08), 543.7 (0.41)", "r²SCAN, half a hole": "535.6 (1.11), 543.3 (0.50)", "LAK, whole hole": "535.0 (1.06), 543.7 (0.41)"}, "edge_eV": {"r²SCAN, whole hole": 531.79, "r²SCAN, half a hole": 531.65, "LAK, whole hole": 531.75}, "mean_energy_eV": {"r²SCAN, whole hole": 538.34, "r²SCAN, half a hole": 538.62, "LAK, whole hole": 538.33}}, {"O": "atom 149", "neighbours_(and_how_many_O_each_metal_has)": "Ga at 1.84 Å (4 O), Zn at 1.91 Å (4 O), In at 2.15 Å (5 O)", "initial-state_shift_in_r²SCAN_eV": 0.06, "cross-section_in_Mb_at_every_0.5_eV_from_528_eV": {"r²SCAN, whole hole": "0.00 0.00 0.00 0.00 0.00 0.00 0.02 0.07 0.25 0.52 0.71 0.89 0.96 0.86 0.79 0.81 0.95 0.97 0.91 0.85 0.81 0.80 0.66 0.47 0.39 0.33 0.33 0.38 0.43 0.41 0.35 0.31 0.29 0.31 0.36 0.36 0.32 0.31 0.32 0.33 0.34"}, "peaks_in_eV_(and_Mb)": {"r²SCAN, whole hole": "533.9 (0.96), 536.3 (0.99), 542.1 (0.43), 545.2 (0.37)", "r²SCAN, half a hole": "538.2 (1.17), 541.8 (0.58), 544.9 (0.42)", "LAK, whole hole": "533.8 (0.97), 536.1 (0.92), 542.0 (0.43), 545.2 (0.37)"}, "edge_eV": {"r²SCAN, whole hole": 532.01, "r²SCAN, half a hole": 531.86, "LAK, whole hole": 531.9}, "mean_energy_eV": {"r²SCAN, whole hole": 538.35, "r²SCAN, half a hole": 538.66, "LAK, whole hole": 538.28}}, {"O": "atom 104", "neighbours_(and_how_many_O_each_metal_has)": "Ga at 1.88 Å (4 O), Zn at 1.98 Å (4 O), Zn at 2.04 Å (4 O), In at 2.48 Å (6 O)", "initial-state_shift_in_r²SCAN_eV": 0.09, "cross-section_in_Mb_at_every_0.5_eV_from_528_eV": {"r²SCAN, whole hole": "0.00 0.00 0.00 0.00 0.00 0.00 0.01 0.05 0.14 0.32 0.53 0.76 1.07 1.41 1.40 1.07 0.88 0.90 0.83 0.68 0.58 0.57 0.58 0.55 0.56 0.55 0.52 0.48 0.41 0.35 0.31 0.29 0.28 0.30 0.32 0.30 0.30 0.30 0.30 0.31 0.32"}, "peaks_in_eV_(and_Mb)": {"r²SCAN, whole hole": "534.7 (1.47)", "r²SCAN, half a hole": "534.9 (1.42)", "LAK, whole hole": "534.6 (1.42), 539.0 (0.60)"}, "edge_eV": {"r²SCAN, whole hole": 532.33, "r²SCAN, half a hole": 532.3, "LAK, whole hole": 532.19}, "mean_energy_eV": {"r²SCAN, whole hole": 538.25, "r²SCAN, half a hole": 538.62, "LAK, whole hole": 538.19}}, {"O": "atom 140", "neighbours_(and_how_many_O_each_metal_has)": "Ga at 1.85 Å (4 O), Ga at 1.94 Å (5 O), In at 2.20 Å (6 O)", "initial-state_shift_in_r²SCAN_eV": -0.2, "cross-section_in_Mb_at_every_0.5_eV_from_528_eV": {"r²SCAN, whole hole": "0.00 0.00 0.00 0.00 0.00 0.00 0.02 0.08 0.24 0.47 0.67 0.93 1.26 1.19 0.87 0.69 0.67 0.60 0.53 0.53 0.60 0.66 0.61 0.54 0.54 0.59 0.64 0.59 0.48 0.40 0.34 0.33 0.34 0.34 0.37 0.43 0.47 0.47 0.45 0.45 0.47"}, "peaks_in_eV_(and_Mb)": {"r²SCAN, whole hole": "534.1 (1.29), 538.5 (0.66), 541.0 (0.64)", "r²SCAN, half a hole": "534.4 (1.22), 538.2 (0.84), 541.1 (0.78)", "LAK, whole hole": "534.2 (1.28), 538.4 (0.64), 541.1 (0.59), 546.1 (0.47)"}, "edge_eV": {"r²SCAN, whole hole": 532.03, "r²SCAN, half a hole": 531.84, "LAK, whole hole": 531.9}, "mean_energy_eV": {"r²SCAN, whole hole": 538.82, "r²SCAN, half a hole": 539.03, "LAK, whole hole": 538.77}}, {"O": "atom 86", "neighbours_(and_how_many_O_each_metal_has)": "Ga at 1.83 Å (4 O), Ga at 1.86 Å (4 O), In at 2.14 Å (6 O)", "initial-state_shift_in_r²SCAN_eV": -0.26, "cross-section_in_Mb_at_every_0.5_eV_from_528_eV": {"r²SCAN, whole hole": "0.00 0.00 0.00 0.00 0.00 0.00 0.02 0.07 0.17 0.29 0.49 0.71 0.77 0.74 0.79 0.89 0.97 0.89 0.78 0.78 0.84 0.88 0.80 0.77 0.73 0.67 0.60 0.50 0.40 0.33 0.33 0.33 0.32 0.32 0.31 0.28 0.28 0.32 0.37 0.41 0.44"}, "peaks_in_eV_(and_Mb)": {"r²SCAN, whole hole": "533.9 (0.78), 536.0 (0.97), 538.4 (0.88)", "r²SCAN, half a hole": "538.0 (0.99), 539.8 (1.04)", "LAK, whole hole": "535.9 (0.96), 538.3 (0.84)"}, "edge_eV": {"r²SCAN, whole hole": 532.34, "r²SCAN, half a hole": 532.39, "LAK, whole hole": 532.32}, "mean_energy_eV": {"r²SCAN, whole hole": 538.8, "r²SCAN, half a hole": 539.21, "LAK, whole hole": 538.78}}, {"O": "atom 100", "neighbours_(and_how_many_O_each_metal_has)": "Ga at 1.81 Å (4 O), In at 2.01 Å (5 O), Zn at 2.48 Å (5 O)", "initial-state_shift_in_r²SCAN_eV": -0.54, "cross-section_in_Mb_at_every_0.5_eV_from_528_eV": {"r²SCAN, whole hole": "0.00 0.00 0.00 0.00 0.02 0.09 0.19 0.34 0.53 0.74 0.87 0.76 0.60 0.57 0.62 0.76 0.84 0.81 0.81 0.80 0.73 0.67 0.61 0.54 0.50 0.49 0.46 0.43 0.37 0.30 0.27 0.28 0.29 0.30 0.30 0.33 0.37 0.40 0.43 0.42 0.38"}, "peaks_in_eV_(and_Mb)": {"r²SCAN, whole hole": "533.0 (0.87), 536.0 (0.84), 547.1 (0.43)", "r²SCAN, half a hole": "533.1 (0.88), 537.1 (1.05), 546.7 (0.46)", "LAK, whole hole": "532.9 (0.85), 535.9 (0.81), 546.9 (0.43)"}, "edge_eV": {"r²SCAN, whole hole": 531.22, "r²SCAN, half a hole": 531.18, "LAK, whole hole": 531.16}, "mean_energy_eV": {"r²SCAN, whole hole": 538.29, "r²SCAN, half a hole": 538.5, "LAK, whole hole": 538.28}}, {"O": "atom 99", "neighbours_(and_how_many_O_each_metal_has)": "Ga at 1.84 Å (4 O), Zn at 2.00 Å (4 O), In at 2.07 Å (6 O)", "initial-state_shift_in_r²SCAN_eV": -0.18, "cross-section_in_Mb_at_every_0.5_eV_from_528_eV": {"r²SCAN, whole hole": "0.00 0.00 0.00 0.00 0.00 0.01 0.05 0.15 0.30 0.54 0.78 0.94 1.00 0.98 0.91 0.82 0.79 0.72 0.63 0.54 0.51 0.53 0.54 0.56 0.61 0.62 0.58 0.56 0.56 0.53 0.45 0.36 0.31 0.31 0.33 0.35 0.39 0.40 0.37 0.33 0.32"}, "peaks_in_eV_(and_Mb)": {"r²SCAN, whole hole": "534.0 (1.00), 540.3 (0.63), 546.2 (0.40)", "r²SCAN, half a hole": "534.3 (1.04), 535.8 (0.96), 539.8 (0.74), 542.0 (0.78), 545.9 (0.45)", "LAK, whole hole": "533.6 (0.97), 540.5 (0.58), 546.2 (0.39)"}, "edge_eV": {"r²SCAN, whole hole": 531.86, "r²SCAN, half a hole": 531.87, "LAK, whole hole": 531.79}, "mean_energy_eV": {"r²SCAN, whole hole": 538.56, "r²SCAN, half a hole": 538.85, "LAK, whole hole": 538.47}}, {"O": "atom 158", "neighbours_(and_how_many_O_each_metal_has)": "Ga at 1.85 Å (4 O), Ga at 1.92 Å (5 O), In at 2.06 Å (4 O)", "initial-state_shift_in_r²SCAN_eV": -0.08, "cross-section_in_Mb_at_every_0.5_eV_from_528_eV": {"r²SCAN, whole hole": "0.00 0.00 0.00 0.00 0.00 0.00 0.02 0.06 0.13 0.22 0.39 0.63 0.95 1.25 1.17 0.89 0.84 0.94 0.97 0.92 0.78 0.58 0.46 0.44 0.48 0.52 0.53 0.49 0.47 0.45 0.39 0.35 0.34 0.34 0.38 0.40 0.38 0.37 0.39 0.41 0.43"}, "peaks_in_eV_(and_Mb)": {"r²SCAN, whole hole": "534.6 (1.27), 536.9 (0.97), 540.8 (0.53)", "r²SCAN, half a hole": "534.8 (1.01), 537.3 (1.28), 540.6 (0.68), 545.0 (0.47)", "LAK, whole hole": "534.6 (1.25), 536.7 (0.94), 540.7 (0.52)"}, "edge_eV": {"r²SCAN, whole hole": 532.62, "r²SCAN, half a hole": 532.54, "LAK, whole hole": 532.6}, "mean_energy_eV": {"r²SCAN, whole hole": 538.8, "r²SCAN, half a hole": 539.17, "LAK, whole hole": 538.77}}], "mean_spectrum_of_those_atoms": {"cross-section_in_Mb_at_every_0.5_eV_from_528_eV": {"r²SCAN, whole hole": "0.00 0.00 0.00 0.00 0.00 0.02 0.05 0.12 0.26 0.46 0.64 0.79 0.93 1.00 0.95 0.87 0.86 0.83 0.77 0.73 0.69 0.66 0.61 0.56 0.54 0.53 0.51 0.47 0.43 0.38 0.34 0.33 0.32 0.32 0.33 0.34 0.35 0.36 0.37 0.38 0.39", "r²SCAN, half a hole": "0.00 0.00 0.00 0.00 0.01 0.03 0.08 0.16 0.28 0.41 0.54 0.68 0.83 0.94 0.96 0.95 0.97 0.98 0.98 0.94 0.90 0.85 0.77 0.73 0.71 0.70 0.66 0.62 0.56 0.49 0.44 0.40 0.38 0.38 0.39 0.39 0.40 0.41 0.42 0.43 0.43", "LAK, whole hole": "0.00 0.00 0.00 0.00 0.01 0.02 0.05 0.14 0.29 0.49 0.65 0.79 0.93 0.99 0.93 0.85 0.83 0.79 0.73 0.68 0.66 0.63 0.57 0.53 0.52 0.51 0.49 0.46 0.42 0.38 0.34 0.33 0.32 0.32 0.33 0.34 0.35 0.35 0.36 0.38 0.39"}, "peaks_in_eV_(and_Mb)": {"r²SCAN, whole hole": "534.5 (1.00)", "r²SCAN, half a hole": "536.7 (0.98)", "LAK, whole hole": "534.5 (0.99)"}, "edge_eV": {"r²SCAN, whole hole": 531.96, "r²SCAN, half a hole": 531.9, "LAK, whole hole": 531.89}, "mean_energy_eV": {"r²SCAN, whole hole": 538.53, "r²SCAN, half a hole": 538.83, "LAK, whole hole": 538.49}}, "run_times": ["r²SCAN ground state, with core levels and field gradients, in VASP (171 atoms): 1,251 s on 16 vCPUs (AMD EPYC).", "r²SCAN single point with a core hole, and its absorption at that density, in VASP, 8 runs (171 atoms): 1,737 to 2,945 s each on 16 vCPUs (AMD EPYC, Intel Xeon).", "r²SCAN single point with half a core hole, and its absorption at that density, in VASP, 8 runs (171 atoms): 1,759 to 2,931 s each on 16 vCPUs (AMD EPYC, Intel Xeon).", "LAK single point with a core hole, and its absorption at that density, in VASP, 8 runs (171 atoms): 1,641 to 3,055 s each on 16 vCPUs (AMD EPYC, Intel Xeon).", "LAK ground state, with core levels and field gradients, in VASP (171 atoms): 949 s on 16 vCPUs (Intel Xeon)."]}